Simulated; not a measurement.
{"step": "CHCHCHCHC* → CHCCHCHC* + H*", "face": "γ-TiAl(110)", "about": "Part of a network of reactions for the thermal atomic layer deposition of TiAl on itself. The slab was cut from the crystal at rev-vdW-DF2's lattice (a = 2.808, c = 4.064 Å), and is 8.4 Å thick, with its lowest 57% of atoms held and Al outermost. Its indices are those of the usual four-atom cell, whose a is √2 times that one. In rev-vdW-DF2 it had the lowest surface energy, by only 1 to 3%, of 8 endings of 5 low-index faces that aren't polar, each in its smallest cell, at chemical potentials midway between those of the film's equilibria with its two neighbouring solids. In rev-vdW-DF2's tests of this slab with Cl, CO and an adatom, a finer k-mesh than the energies' moved an energy of adsorption by up to 0.02 eV (1.3%), a wider cell (where the site was the same) by 0.02 eV (1.4%), and more held layers by 0.09 eV (6.0%), where the percentages are of those energies' mean size. The film is taken to be this form of the crystal, though it may grow in another, or be amorphous. The clean slab has no moment in rev-vdW-DF2, but r²SCAN+rVV10 has a magnetic state that is 5 meV an atom lower, which isn't used.", "method": "Plane-wave PAW DFT in our DFT code. rev-vdW-DF2 made the structures and vibrations, from starts that learned potentials proposed, and r²SCAN+rVV10, optB88-vdW and RPBE are single points on those structures. optB88-vdW is close kin to rev-vdW-DF2, so their agreement shows little, and RPBE has no dispersion, so it binds large fragments too weakly. A star marks what is adsorbed. Each fragment is alone in its cell on a clean face, where a film that grows is crowded and rough. Energies are electronic, with no zero-point energy unless they say so. The slab is Al48Ti36, with its lowest 48 atoms held, in a cell of 1.37 nm² by 25 Å, with a dipole correction. Its k-mesh is 2×2 shifted for structures and 3×3 for energies, which are extrapolated from a Gaussian smearing of 0.2 eV. Each energy had a search for lower electronic states. rev-vdW-DF2's also tested for a magnet, and the other methods have spin only where it found one. Wavenumbers are with the slab held still, so by the reduced mass the stretch of a bond to one of its atoms is too low, by up to about half where that atom is much the lighter. Reactants and products are each at their lowest found, and apart, from runs that aren't among those timed here. Atoms count as bonded within 1.22 times the sum of their covalent radii plus 0.1 Å, and hollows of different stacking aren't told apart.", "search": "The learned potential PET-MAD began 18 scans and 40 guesses with the bonds half made, and refined the lowest, which it also tried at 24 other places. Another learned potential climbed from 32 copies of the lowest tops. DFT tried 2 of the lowest paths, and a lower one may exist. Moves between sites and conformers are taken to be faster than the step. One calculator jumped between all these structures, which is the likely cause of any warning on its trajectory's energy.", "known_errors": ["Against 15 barriers of small molecules on Ru, Rh, Ir and NiAl, derived from measurements (three are those of functionals that match molecular beams, one of them RPBE), the mean absolute error was 0.41 eV (46% of the mean size) in rev-vdW-DF2, 0.50 (55%) in r²SCAN+rVV10, 0.35 (39%) in optB88-vdW and 0.16 (18%) in RPBE. On average rev-vdW-DF2 put the 7 from the gas 0.56 eV (77%) too low, the 5 splittings on the surface 0.29 eV (31%) too low and the 3 recombinations 0.28 eV (22%) too high. In rev-vdW-DF2, 29 differences between them of over 0.2 eV (0.87 on average) were 58% off, and 86% had the right sign. So rev-vdW-DF2 missed our pass mark (0.2 eV and 25%, with differences under 50% off and 85% right in sign). RPBE met it. Trends between faces are barely tested. No measured case had a halogen, a precursor or a large ligand, or was on Mo or a silicide.", "A random 162 steps were searched again on PET-MAD alone, about three times as hard and from another seed. In rev-vdW-DF2 its top was over 0.1 eV lower (about 14% of a typical barrier) in 24, and that much higher in 11. Only 10 of the lower ones were converged saddles that lead to the products, and those were at most 0.5 eV lower.", "As a test of the program alone, VASP made r²SCAN+rVV10 single points on the same structures for 1099 steps of smaller fragments without spin. Its barriers differed from our DFT code's by a mean 0.004 eV (0.6% of their mean size), and by at most 0.03."], "outcome": "The top is a saddle that was converged on DFT's forces, with a negative curvature along its mode. DFT relaxations from its two sides gave the structures before and after it. Those could stop at 0.05 eV/Å, so either may be a shelf and no true minimum.", "top_above_the_reactants_eV": {"rev-vdW-DF2": 1.41, "r²SCAN+rVV10": 1.53, "optB88-vdW": 1.44, "RPBE": 1.62, "range": "0.21 eV, 14% of their mean size (0.12 eV without RPBE)"}, "reaction_energy_eV": {"rev-vdW-DF2": -0.21, "r²SCAN+rVV10": -0.23, "optB88-vdW": -0.18, "RPBE": 0.02, "range": "0.25 eV, 156% of their mean size (0.05 eV without RPBE)", "signs": "too near zero to tell"}, "rates": {"about": "By transition-state theory, at kT/h over the highest in free energy of the top and the two sides, with no tunnelling, diffusion or count of equivalent paths. Where two fragments meet, a constant is per site, and is to be multiplied by both coverages. The adsorbate's atoms vibrate harmonically on a rigid slab, with imaginary modes and those under 50 cm⁻¹ raised to that, which understates the entropy of what is loosely bound.", "°C": [200, 300, 400], "forward": {"rev-vdW-DF2_zero_point_change_to_the_top_eV": -0.16, "rev-vdW-DF2_prefactor_over_the_top_at_300_°C_per_s": "3.2e+12", "log10_rate_constant_per_s": {"rev-vdW-DF2": [-0.8, 1.6, 3.2], "r²SCAN+rVV10": [-2.2, 0.4, 2.3], "optB88-vdW": [-1.2, 1.3, 3.0], "RPBE": [-3.1, -0.3, 1.6], "range": [2.3, 1.9, 1.6], "range_without_RPBE": [1.4, 1.2, 0.9]}}, "backward": {"rev-vdW-DF2_zero_point_change_to_the_top_eV": -0.01, "rev-vdW-DF2_prefactor_over_the_top_at_300_°C_per_s": "1.5e+13", "log10_rate_constant_per_s": {"rev-vdW-DF2": [-4.0, -1.0, 1.2], "r²SCAN+rVV10": [-5.6, -2.3, 0.1], "optB88-vdW": [-4.1, -1.0, 1.1], "RPBE": [-3.9, -0.9, 1.3], "range": [1.7, 1.4, 1.2], "range_without_RPBE": [1.6, 1.3, 1.1]}}}, "in_rev-vdW-DF2": {"apart": {"CHCHCHCHC*": "C to 2 Al and 2 Ti (×2); H to 1 Ti", "CHCCHCHC*": "C to 2 Al and 2 Ti (×2); C to 1 Al (×2); C to 2 Al and 1 Ti", "H*": "H to 1 Al and 2 Ti"}, "along_the_path": {"before": {"eV_against_the_top_on_the_structures_mesh": -0.47, "parting_C6–H7_Å": 1.18, "bonded": "C to 2 Al and 2 Ti; C to 1 Al (×2); C to 1 Al and 2 Ti; H to 1 Ti; C to 2 Al and 1 Ti"}, "top": {"eV_against_the_top_on_the_structures_mesh": 0.0, "parting_C6–H7_Å": 1.46, "bonded": "C to 2 Al and 2 Ti; C to 1 Al; C to 1 Al and 2 Ti; H to 2 Ti; C to 2 Al and 1 Ti"}, "after": {"eV_against_the_top_on_the_structures_mesh": -0.81, "parting_C6–H7_Å": 2.21, "bonded": "C to 2 Al and 2 Ti (×2); C to 1 Al (×2); H to 2 Al and 2 Ti; C to 2 Al and 1 Ti"}}, "at_the_top": {"bonds_to_the_slab_Å": {"C1–Ti(s)": [2.05, 2.23], "C1–Al(s)": [2.09, 2.11], "C2–Al(s)": [2.52], "C6–Ti(s)": [2.22, 2.52], "C6–Al(s)": [2.32], "H7–Ti(s)": [1.78, 2.02], "C8–Al(s)": [2.06, 2.08], "C8–Ti(s)": [2.39]}, "own_bonds_Å": {"C1–C2": 1.45, "C2–H3": 1.1, "C2–C4": 1.39, "C4–H5": 1.1, "C4–C6": 1.45, "C6–C8": 1.5, "C8–H9": 1.1}, "bader_charge_e": -4.26, "bader_charges_e": {"C1": -1.69, "C2": -0.14, "H3": 0.03, "C4": -0.11, "H5": 0.03, "C6": -0.7, "H7": -0.4, "C8": -1.3, "H9": 0.03}, "work_function_eV": {"clean": 4.29, "with_it": 3.92}, "d_band_centre_of_the_bonded_atoms_when_clean_eV": 1.13, "largest_move_of_a_slab_atom_Å": 0.82, "wavenumbers_cm-1": "1043i 122 204 264 271 329 340 385 420 524 558 686 719 757 817 835 905 1047 1062 1124 1176 1328 1406 1773 2962 2971 3007", "structure_Å": "C1 0.00 0.00 0.30; C2 0.20 0.64 1.59; H3 0.36 0.03 2.49; C4 0.12 2.02 1.72; H5 0.05 2.46 2.72; C6 -0.18 2.89 0.59; H7 -0.99 2.58 -0.58; C8 -1.10 4.03 0.90; H9 -0.89 4.48 1.88; Ti(s) -0.01 -1.38 -1.22; Ti(s) 0.04 1.41 -1.43; Al(s) 2.07 -0.05 0.05; Al(s) -2.10 0.02 0.05; Ti(s) 0.05 4.20 -1.19; Al(s) 2.09 2.84 0.10; Al(s) -2.76 2.88 0.43; Al(s) -2.09 5.57 -0.07"}}, "notes_on_the_results": {"doubts": ["The top moves an atom of the slab by 0.82 Å, so it doesn't simply lie on the face as that was cut."]}, "run_times": ["a search for a fragment's poses with the learned potential PET-MAD (93 atoms): 1,518 s on 16 vCPUs (Intel Xeon).", "a search for a step's saddles with the learned potential PET-MAD (93 atoms): 599 s on 16 vCPUs (AMD EPYC).", "rev-vdW-DF2 search for a saddle and its ends in our DFT code, with the learned potential PET-MAD choosing the steps (93 atoms): 469 s on 16 vCPUs (AMD EPYC).", "rev-vdW-DF2 relaxation of a slab in our DFT code (84 atoms): 24 s on 16 vCPUs (AMD EPYC).", "rev-vdW-DF2 single point on a slab in our DFT code, with a search for lower electronic states, 3 runs (84 to 93 atoms): 22 to 574 s each on 16 vCPUs (AMD EPYC, Intel Xeon).", "r²SCAN+rVV10 single point on a slab in our DFT code, with a search for lower electronic states, 2 runs (84 to 93 atoms): 85 to 122 s each on 16 vCPUs (AMD EPYC).", "optB88-vdW single point on a slab in our DFT code, with a search for lower electronic states, 2 runs (84 to 93 atoms): 35 to 44 s each on 16 vCPUs (AMD EPYC).", "RPBE single point on a slab in our DFT code, with a search for lower electronic states, 2 runs (84 to 93 atoms): 26 to 118 s each on 16 vCPUs (AMD EPYC, Intel Xeon).", "searches for saddles and their ends with a learned potential, and not DFT (93 atoms): 25 s on one shared H100.", "rev-vdW-DF2 force constants of an adsorbate by finite differences in our DFT code, 2 runs (93 atoms): 1,119 to 1,304 s each on 16 vCPUs (Intel Xeon)."]}